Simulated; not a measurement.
{"formula": "Nb2Fe3Ir", "space_group": "P6_3/mmc", "property": "magnetic ground state among collinear orders", "method": {"name": "r²SCAN", "program": "dft", "known_error": "On metals of V to Ni other than oxides and halides in our tests, it told rightly whether a magnet has a net moment or is an antiferromagnet in 82 of 96, made strong magnets' net moments 14% too large on average, and gave moments to 13 of 22 that have no magnetic order. Its competing phases and elements may have used any of our builds. Put on one zero, their energies agreed within 0.13 meV per atom in nine of ten, but about one magnetic run in fifty ended in another state."}, "notes": ["The moments are spins alone, and a site's is that within a sphere whose radius is about 0.4 of its atom's shortest bond.", "The values with spin–orbit coupling rest on a further run, with no atom moved and the spins started along c. All the others leave it out.", "r²SCAN puts the magnetic metals Cr, Fe and Co too low in energy beside many of their compounds, so one that has been made can seem unstable, most of all where that element is among its competing phases.", "Plain r²SCAN's moments in the antiferromagnetic metals that we tested were about right where the measured ones are large, but 1 to 2 μB too high where those are about 2 μB or less. Plain r²SCAN also gives moments, small or large, to many metals that have no magnetic order."], "caution": "Some of these results are doubtful; see the notes after them.", "structure": {"cell": {"a": 4.918, "c": 8.184}, "sites": [["Nb", "4f", "1/3", "2/3", 0.0561], ["Fe", "6h", 0.827, 0.654, 0.25], ["Ir", "2a", 0, 0, 0]], "relaxed_in": "r²SCAN", "starting_structure": "a calculated one, made by putting other elements into a structure from the Materials Project or the Crystallography Open Database and relaxing it with the learned potential PET-OMat"}, "values": {"magnetic_order": "antiferromagnetic", "kind_of_order_is_decided_in_this_method": true, "net_moment_μB_per_formula_unit": 0.0, "site_moments_μB": {"Fe": [2.71, -2.71]}, "with_spin_orbit": {"sizes_of_spin_moments_μB": {"Fe": 2.69}}, "without_it_on_the_same_k_points": {"sizes_of_spin_moments_μB": {"Fe": 2.7}}, "list_of_orders": [{"order": "the ground state's order (spins opposed in none of the Fe–Fe pairs at 2.39 Å, none at 2.51 Å and all at 4.38 Å)", "energy_meV_per_magnetic_atom": -56}, {"order": "spins opposed in none of the Fe–Fe pairs at 2.39 Å, 2/3 at 2.51 Å and 1/3 at 4.38 Å", "energy_meV_per_magnetic_atom": -39}, {"order": "spins opposed in none of the Fe–Fe pairs at 2.39 Å, 2/3 at 2.51 Å and 2/3 at 4.38 Å", "energy_meV_per_magnetic_atom": -35}, {"order": "spins opposed in none of the Fe–Fe pairs at 2.39 Å, none at 2.51 Å and half at 4.38 Å", "energy_meV_per_magnetic_atom": -29}, {"order": "parallel spins", "energy_meV_per_magnetic_atom": 0}]}, "ground_state": {"method": "r²SCAN", "program": "dft", "energy_above_hull_meV_per_atom": 54}, "notes_on_the_results": {"notes": ["By their coarse meshes of k-points, the list's energies can be several meV off.", "Spins are parallel out to 4.26 Å, and opposed in all of the Fe–Fe pairs at 4.35 Å and in none at 4.92 Å. The spins form alternating (001) layers, 4.1 Å apart.", "This is the lowest state found from 14 collinear starts. The list's distances and energies, per Fe, are from rougher runs with fewer k-points, on the structure relaxed from parallel spins. With the two compared states relaxed and with the full k-points, this state lies 64 meV per Fe below parallel spins. The list leaves out further states, from +39 up."]}}